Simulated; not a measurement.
{"formula": "CuSO4", "space_group": "Pnma", "property": "relaxed structure and ground state", "method": {"name": "optB88-vdW", "program": "VASP 6.6.1", "in_general": "The crystal is relaxed with density functional theory in VASP, a plane-wave PAW code, using optB88-vdW, a nonlocal van der Waals functional, with spin. DFT starts from a learned potential's guess (PET-MAD or PET-OMat) where that lies near the starting structure, and from the starting structure too where the guess goes far. A few collinear magnetic orders are tried wherever a moment survives, and the relaxation keeps the starting symmetry unless such an order lowers it. All this is at 0 K, for perfectly ordered crystals, without zero-point energy, spin–orbit coupling or a Hubbard U. VASP gives the energies, forces and stresses, and our own optimiser moves the atoms and the cell, with the stress corrected for the finite cutoff."}, "caution": "Some of these results are doubtful; see the notes after them.", "structure": {"cell": {"a": 8.464, "b": 6.683, "c": 4.901}, "sites": [["Cu", "4a", 0, 0, 0], ["S", "4c", 0.1838, 0.25, 0.4507], ["O", "4c", 0.1362, 0.25, 0.7384], ["O", "4c", 0.3671, 0.25, 0.4269], ["O", "8d", 0.132, 0.0629, 0.313]], "relaxed_in": "optB88-vdW", "starting_structure": "a measured one from the Crystallography Open Database", "before_relaxation": {"space_group": "Pnma", "cell": {"a": 8.409, "b": 6.709, "c": 4.833}, "sites": [["Cu", "4a", 0, 0, 0], ["S", "4c", 0.1836, 0.25, 0.4498], ["O", "4c", 0.1293, 0.25, 0.7353], ["O", "4c", 0.3646, 0.25, 0.4385], ["O", "8d", 0.1328, 0.0674, 0.3083]]}}, "values": {"volume_Å3_per_atom": 11.55, "density_g_per_cm3": 3.82, "formation_energy_eV_per_atom": -1.14, "band_gap_eV": 0.44, "least_direct_gap_eV": 0.57, "magnetic_order": "antiferromagnetic", "net_spin_moment_μB_per_formula_unit": 0.0, "largest_atomic_spin_moment_μB": 0.57}, "measured": ["Measured at an unlisted temperature: a = 8.409 Å, b = 6.709 Å and c = 4.833 Å (Wildner and Giester, Mineralogy and Petrology, 1988; COD 9009830). The relaxed volume is 1.7% larger. In the measured cell, the relaxed fractional coordinates put every atom within 0.06 Å of its measured place."], "notes_on_the_results": {"notes": ["Relaxed CuSO₄: space group Pnma, 24 atoms in the primitive cell, 11.55 Å³ per atom, 3.82 g/cm³", "Neighbours: Cu has 6 O (2 at 1.94, 2 at 2.05 and 2 at 2.40 Å) [CuO₆ octahedron, uneven bonds, angles 78 to 102°]. S has 4 O (1 at 1.47, 2 at 1.49 and 1 at 1.56 Å). O1 has 1 S at 1.47 Å and 2 Cu at 2.40 Å. O2 has 1 S at 1.56 Å and 2 Cu at 2.05 Å. O3 has 1 S at 1.49 Å and 1 Cu at 1.94 Å (S–O–Cu 135°). The shortest Cu–Cu distance is 3.34 Å.", "Formation energy: −1.140 eV per atom, from fcc Cu (space group Fm-3m), orthorhombic S₈ (space group Fddd) and O₂ molecules.", "Magnetism: antiferromagnetic, with no net moment. Spins are opposed in all of the Cu–Cu pairs at 3.34 Å. The spins form alternating (010) layers, 3.3 Å apart. The moments within atomic spheres, whose radii are about 0.4 of each atom's shortest bond and so grow with it, are Cu ±0.57 μB.", "This is the lowest state found from 13 collinear starts. On the structure relaxed from parallel spins, rougher runs with fewer k-points give the states these energies in meV per Cu, by the share of Cu–Cu pairs that are opposed: all at 3.33 Å, all at 4.88 Å and half at 4.90 Å, −28; this order (all at 3.33 Å, none at 4.88 Å and none at 4.90 Å), −26; all at 3.33 Å, none at 4.88 Å and half at 4.90 Å, −24; all at 3.33 Å, none at 4.88 Å and all at 4.90 Å, −20; parallel, 0. With each relaxed and with the full k-points, this state lies 29 meV per Cu below parallel spins. The order that is lowest in the list has no final run to set against this one, so the pattern of the opposed spins is in doubt. The list leaves out further states, from −15.3 up. In the list, the state at 0 is a metal.", "Band gap (optB88-vdW): 0.44 eV, indirect, from a point near k = (0, 0, 0.43) to the zone-boundary point k = (0, 0.5, 0). The least direct gap is 0.57 eV, at a point near k = (0.24, 0.25, 0.01). Here k is in the reciprocal axes of the conventional cell."], "on_the_method": {"caveats": ["The order that is lowest in the list has no final run to set against this one, so the pattern of the opposed spins is in doubt."]}}, "run_times": {"this_calculation": ["VASP, optB88-vdW single point, 19 runs: from 48 s (24 atoms, 48 k-points, light settings) to 7.9 min (48 atoms, 36 k-points, spin-polarised, light settings) on 32 vCPUs, summing to 69 min.", "The learned potential PET-OMat, finite-difference Hessian to precondition DFT's relaxation, 2 runs (24 atoms): 10 to 11 s each on 4 vCPUs (AMD EPYC).", "VASP, optB88-vdW relaxation, 2 runs (24 atoms, spin-polarised): 4.6 min (36 k-points, 4 steps) and 12 min (72 k-points, 5 steps) on 32 vCPUs (Intel Xeon).", "VASP, optB88-vdW single point with band energies (24 atoms, 72 k-points, bands at 240 k-points, spin-polarised): 12 min on 32 vCPUs (Intel Xeon).", "Together these used 52 vCPU-hours."]}}